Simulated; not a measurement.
{"formula": "BaSi7P10", "space_group": "P1", "property": "point defect", "of": {"defect": "interstitial Ba"}, "method": {"name": "HSE06 supercell at one k-point, with the atoms held where r²SCAN left them after a search in PBEsol, and corrected for its size", "program": "VASP 6.6.1, with our DFT code for the band gap and the permittivities, and pydefect 0.10.1 for the correction", "known_error": "This sort of defect wasn't checked systematically, but donors' levels deeper than 0.1 eV were 0.3 eV from measured ones on average, and anion vacancies' 0.5 eV."}, "notes": ["Charges from +2 to 0 were calculated, in a supercell of 54 atoms whose images lie 9.6 Å apart. There, at one mean-value k-point, away from Γ, VASP relaxed six defect structures with PBEsol, and then, with r²SCAN, the best at each charge that the defect held. A relaxation stops, often at its first step in the second functional, once it is predicted to gain under 4 meV more in the first or 8 meV in the second, and that gain is counted. One that runs out of steps may have up to 50 meV left. The size correction (after Kumagai and Oba) uses a static permittivity of 13.2 to 14.4 by axis.", "Only its likeliest places were calculated, so a lower one may have been missed. Only the nearest neighbours are listed, so longer bonds may be left out.", "A shallow level's depth isn't the hybrid's own, since the model takes its mass and permittivity from the study in r²SCAN."], "caution": "Some of these results are doubtful; see the notes after them.", "structure": {"cell": {"a": 6.218, "b": 8.157, "c": 8.203, "alpha": 106.8, "beta": 98.75, "gamma": 105.32}, "sites": [["Ba", "1a", -0.002, 0.0011, 0.0004], ["Si", "1a", 0.0407, 0.825, 0.4482], ["Si", "1a", 0.2354, 0.586, 0.0878], ["Si", "1a", 0.4145, 0.2986, 0.7394], ["Si", "1a", 0.4861, 0.6427, 0.5236], ["Si", "1a", 0.5692, 0.0114, 0.3634], ["Si", "1a", 0.6651, 0.3833, 0.1722], ["Si", "1a", 0.9463, 0.4645, 0.6196], ["P", "1a", 0.1008, 0.3566, 0.8182], ["P", "1a", 0.2087, 0.7265, 0.6459], ["P", "1a", 0.2784, 0.092, 0.4575], ["P", "1a", 0.3527, 0.4327, 0.2535], ["P", "1a", 0.4493, 0.8453, 0.0837], ["P", "1a", 0.5436, 0.1678, 0.9136], ["P", "1a", 0.6659, 0.554, 0.7262], ["P", "1a", 0.7554, 0.9069, 0.5576], ["P", "1a", 0.8352, 0.255, 0.3486], ["P", "1a", 0.9178, 0.6393, 0.1659]], "relaxed_in": "r²SCAN", "starting_structure": "a calculated one from the Open Quantum Materials Database"}, "values": {"host_band_gap_eV": 1.38, "stable_charges": [2, 1, 0], "further_charges_may_be_stable": true, "transition_levels": [{"charges": "+2/+1", "above_valence_band_eV": 1.27, "below_conduction_band_eV": 0.11, "kind": "shallow donor"}, {"charges": "+1/0", "above_valence_band_eV": 1.35, "below_conduction_band_eV": 0.03, "kind": "shallow donor"}]}, "ground_state": {"method": "r²SCAN", "program": "our DFT code", "energy_above_hull_meV_per_atom": 0, "magnetic_order": "none"}, "notes_on_the_results": {"notes": ["VASP then ran HSE06 on two of the defect's structures and on the perfect cell, with the atoms held. Those are the states that were stable in r²SCAN or might become so, and the hybrid hasn't tested any other charge. The valence-band top is the perfect cell's highest level, moved by r²SCAN's step from its k-point to the true top, and the gap of 1.4 eV is HSE06's by our DFT code.", "As the Fermi level rises through the gap, the defect's charge goes from +2 to +1, then 0. (+2/+1) is shallow: no deeper state of its electron was found, and a hydrogen-like model with a calculated band mass of 0.38 free-electron masses binds it by roughly 0.11 eV. (+1/0) is shallow: no deeper state of its electron was found, and a hydrogen-like model with a calculated band mass of 0.38 free-electron masses binds it by roughly 0.027 eV. No negative state was found to be stable in the gap.", "Counting from the valence-band top, the study from r²SCAN's energies, in the same gap, has (+2/+1) shallow, about 0.11 eV from the conduction-band bottom by a hydrogen-like model; (+1/0) shallow, about 0.027 eV from the conduction-band bottom by a hydrogen-like model.", "At a charge of +2, it has 5 P at 2.82 to 3.41 Å and 1 Ba at 3.23 Å, and one P atom has moved 1.3 Å away from it.", "In HSE06 some of the charge is in a band at a charge of +1, so that state is left out.", "No run was made at a negative charge, since the search stops where PBEsol shows no level of the defect's own for more electrons, so such a state isn't ruled out.", "These further numbers aren't settled. A state at a charge of +1 isn't counted, since some of the charge is in a band. If it is counted, then by HSE06's own states, at +2 and +1, (+2/+1) lies 0.12 eV below the conduction-band bottom. The energy of so spread an electron depends on the cell. At its one k-point, the perfect crystal's lowest empty level lies 0.37 eV above the conduction-band bottom, and the electron gains up to 0.12 eV by exchange with itself.", "The remaining notes are on the crystal's structure and ground state.", "At its size, the gap in r²SCAN is typically 20 to 40% too narrow, by our tests, and can be under half the real one."]}, "run_times": {"this_property": ["Our DFT code, r²SCAN single point (18 atoms, 36 k-points): 16 s on 4 vCPUs (AMD EPYC).", "Our DFT code, HSE06 single point with band energies (18 atoms, 45 k-points, bands at 5 k-points): 11 min on 32 vCPUs (AMD EPYC).", "Our DFT code, r²SCAN single point with band energies (18 atoms, 60 k-points, bands at 4 k-points): 9 s on 16 vCPUs (AMD EPYC).", "Our DFT code, r²SCAN DFPT Γ-point phonons, permittivity and Born charges with their ground state (18 atoms, 80 k-points, further k-points of its own for the field's response): 3.5 min on 16 vCPUs (AMD EPYC).", "pydefect, finite-size charge corrections, 7 runs: 2 to 3 s each on 4 vCPUs (AMD EPYC), summing to 16 s.", "Its runs, timed or not, include those on the perfect crystal, and the semilocal search for the defect's structures."]}}